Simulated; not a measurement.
{"formula": "NaTl2PS4", "space_group": "I-42m", "property": "refractive index and optical absorption", "method": {"name": "r²SCAN+rVV10 by independent particles, moved to HSE06's gap, without excitons, local fields, phonons or spin–orbit coupling", "program": "dft", "known_error": "In our tests on 54 crystals with direct gaps over 1.2 eV, it missed the refractive index measured below the gap by 3% on average, while Abbe numbers were about a quarter too high, and absorption near the edge was often only half the measured."}, "notes": ["If p, d or f levels of Tl form a band edge, spin–orbit coupling mixes them, which can brighten a weak or forbidden transition, though not one that parity forbids, and can shrink the spread between polarisations.", "The onsets share the error of HSE06's gap. In our tests on 56 compounds of Tl, Pb or Bi, HSE06 without spin–orbit coupling missed the measured gap by 0.5 eV on average, and was usually too wide.", "Coordinates of k are in the reciprocal axes of the conventional cell.", "The remaining notes are on the crystal's structure and ground state.", "The gap in r²SCAN+rVV10 is typically 20 to 30% too narrow, by our tests.", "With spin–orbit coupling a gap in r²SCAN+rVV10 is usually too narrow, so it needn't be nearer the real one than the gap without."], "caution": "Some of these results are doubtful; see the notes after them.", "structure": {"cell": {"a": 7.629, "c": 6.797}, "sites": [["Na", "2a", 0, 0, 0], ["Tl", "4c", 0, 0.5, 0], ["P", "2b", 0, 0, 0.5], ["S", "8i", 0.1547, 0.1547, 0.3223]], "relaxed_in": "r²SCAN+rVV10", "starting_structure": "a calculated one, made by putting other elements into a structure from the Materials Project or the Crystallography Open Database and relaxing it with the learned potential PET-OMat"}, "values": {"refractive_index_at_long_wavelengths": 2.52, "electronic_permittivity": 6.33, "refractive_index_at_589_nm": 2.77, "refractive_index_at_589_nm_by_polarisation": {"across c": 2.8, "along c": 2.71}, "birefringence_at_long_wavelengths": 0.061, "birefringence_at_589_nm": 0.087, "abbe_number": null, "onset_of_direct_absorption_at_1_per_μm_eV": 2.36, "onset_above_band_gap_eV": 0.39, "onset_of_direct_absorption_at_10_per_μm_eV": 2.87, "direct_absorption_at_589_nm_per_μm": 0.029, "efficiency_of_an_ideal_solar_cell_0.5_μm_thick_by_direct_absorption_percent": 12.9}, "ground_state": {"method": "r²SCAN+rVV10", "program": "dft", "energy_above_hull_meV_per_atom": 30, "magnetic_order": "none"}, "notes_on_the_results": {"notes": ["Every transition is moved up by 0.31 eV, which makes the least direct gap 2.01 eV, as in HSE06. The band gap in HSE06 is 1.96 eV, and without phonons nothing is absorbed between the two.", "The transition across r²SCAN+rVV10's least direct gap, at the zone-boundary point k = (1, 0, 0), is forbidden or nearly so: its Kane energy 2|p|²/m is under 0.01 eV. The first transition at that point whose mean Kane energy is 1 eV or more lies 0.34 eV higher.", "Direct absorption that is under 1 per μm, but can still matter in a thick piece, begins at the least direct gap of 2.01 eV.", "Some polarisation reaches 1 per μm at 2.35 eV, and at 2.50 eV all of them do, a spread of 0.15 eV. By axis, it is first reached at 2.35 eV across c and 2.50 eV along c.", "Up to 9 eV, the mean ε₂, smoothed by 0.1 eV, has peaks of 9.2 at 4.9 eV, 9.8 at 5.7 eV and 6.1 at 8.1 eV.", "Light of 589 nm lies above the direct gap, so the index there is the real part of a complex one, which we haven't tested and which can change fast with the wavelength. The mean index rises by 0.2926 from 656 to 486 nm, for an Abbe number of 6.1, which doesn't count, since the crystal absorbs at or near those wavelengths.", "Sunlight (AM1.5G) offers 15.4 mA/cm² above the band gap of 1.96 eV, of which a film 500 nm thick on a mirror, with no reflection at its front, absorbs 8.5. With only the radiative loss of a perfect absorber with that gap, a film's efficiency would be 12.9%.", "Spin–orbit coupling, which is left out, narrows the least direct gap by 0.23 eV, and may move the onsets by as much. The absorption at 589 nm could then be much stronger.", "The remaining notes are on the crystal's structure and ground state.", "The crystal's relaxation began in space group P-42_1c with 16 atoms in the primitive cell, and ended within 0.03 Å of the higher symmetry of space group I-42m."]}, "run_times": {"this_property": ["HSE06 single point with band energies (8 atoms, 45 k-points, bands at 5 k-points): 21 s on 16 vCPUs (Intel Xeon).", "r²SCAN+rVV10 single point with independent-particle optics (8 atoms, 5×5×5 k-mesh, 69 bands, k·p interpolation between the k-points): 38 s on 4 vCPUs (Intel Xeon).", "r²SCAN+rVV10 single point with independent-particle optics (8 atoms, 5×5×5 k-mesh, 1 k-point for the optics, 15 empty bands): 22 s on 4 vCPUs (Intel Xeon).", "Together these used 9.6 vCPU-minutes."]}}